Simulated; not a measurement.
{"material": "Pt(111) on AlF₃(11−20) (rhombohedral trifluoride structure)", "family": "metal films on oxides and halides", "design": {"metal": "Pt(111)", "substrate": "AlF3(11-20)"}, "interface": "Pt(111) on AlF₃(11−20) (rhombohedral trifluoride structure)", "metal_structure": "fcc", "model": "A clean film on a clean face, at 0 K. It is strained to a common cell with at least six of its atoms to a layer, and never to a smaller one or a multiple of that, even where the two lattices match, so it usually meets the face at many different sites. The work of adhesion is the work to part them, or twice the metal's surface energy if that is less. The contact angle follows from it by the Young–Dupré equation.", "method": "r²SCAN+rVV10 with PAW at 450 eV, in the DFT code. The learned potential PET-MAD searched for the face's reconstruction and the film's placing, and DFT relaxed the lowest that it found, with the ceramic's lower half held and the film's outer layers rigid. There is no dipole correction. Each material's crystal and surface energy, and an insulator's band edges, were calculated once beforehand, and aren't among this design's timed runs.", "check_against_measurements": {"summary": "The work of adhesion was compared with published wetting, mostly read at second hand (Harding 1970, Ogino 1973, Li 1992, Gladkikh 2015, and others). Nearly all is of liquid drops, whose works were divided by 0.78, the median ratio of the liquids' measured tensions to the calculated surface energies. On 46 pairs, changes were 0.73 J/m² off, against 0.84 for predicting none, but changes of substrate alone were no better than predicting none, and Fe, Co and Ni on silica came out about 1 J/m² too low. So the least change is supported only for a change of metal. A single contact angle, fitted to all pairs, does better, at 0.60. Pairs that reacted in the laboratory were left out, though some are allowed here, such as Ti on MgO. The angle was not scored, and the height and the barrier are unchecked. Three pairs that were found later, on Y₂O₃ and BaTiO₃, were missed by 0.4 to 0.6 J/m², and leave those figures nearly as they are. Only 16 of the listed crystals were compared, so the rest are unchecked, as are films of Sb, Bi and compounds.", "properties": {"work of adhesion": {"bar": "missed, with an error in a change of 0.73 J/m² where at most 0.45 was allowed, and 73% of signs right where 80% were needed", "least_change_taken_as_resolved": "0.8 J/m²"}}, "failed": {"a work of adhesion's change between two substrates": "an error in a change of 0.68 J/m², against a bar of 0.45 and 0.60 for predicting no change"}}, "work_of_adhesion_J_per_m2": 0.28, "work_to_part_J_per_m2": 0.28, "work_to_part_before_sides_relax_J_per_m2": 0.29, "work_to_part_by_PET_MAD_J_per_m2": 0.19, "given_back_as_sides_relax_J_per_m2": {"film": 0.0, "ceramic": 0.0}, "contact_angle_degrees": 150, "metal_surface_energy_J_per_m2": 2.1, "ceramic_surface_energy_mean_of_both_faces_J_per_m2": 1.27, "first_layer_above_highest_ceramic_atom_angstrom": 2.79, "first_layer_to_nearest_ceramic_atom": {"Pt–F": {"least_angstrom": 2.96, "mean_angstrom": 3.28, "film_atoms": 10, "film_atoms_near_the_least": 6, "near_means_within_angstrom": 0.35}, "Pt–Al": {"least_angstrom": 4.11, "mean_angstrom": 4.55, "film_atoms": 10, "film_atoms_near_the_least": 5, "near_means_within_angstrom": 0.35}}, "in_the_top_angstrom_of_a_cell_of_the_bare_face": "3 F", "area_angstrom2": 69.3, "film_principal_strains": [0.0549, -0.0162], "angle_as_laid_between_film_shortest_in_plane_bond_and_face_shortest_repeat_degrees": 28.2, "k_mesh": [5, 2, 1], "electron_barrier_with_HSE06_edges_eV": 2.47, "ceramic_HSE06_gap_on_its_mesh_eV": 10.71, "barrier_range_over_the_middle_atoms_eV": 0.18, "barrier_definition": "The bulk's HSE06 conduction edge, lined up on the electrostatic potential at the slab's middle atoms, less the slab's r²SCAN+rVV10 Fermi level. The range is the span of those atoms' line-ups. That span is between single sites of a thin, relaxed slab, and isn't the mean's error. In 173 test designs the innermost atoms alone moved the mean by at most about 0.25 eV.", "bulk_HSE06_and_r2SCAN_edges_seconds_on_16_CPUs": 45, "crystals": ["AlF₃ is indexed in R-3c, with a = 4.802 Å, c = 12.491 Å, as DFT relaxed it. It started from the Crystallography Open Database's entry 1000467, which PET-MAD relaxed first."], "structure_relaxed_by_PET_MAD": {"cell_angstrom": [[0.284, 4.994, 0.0], [-13.867, 0.0, 0.0], [0.0, 0.0, 30.238]], "elements": ["F", "F", "F", "F", "F", "F", "Al", "Al", "Al", "Al", "F", "F", "F", "F", "F", "F", "F", "F", "F", "F", "F", "F", "Al", "Al", "Al", "Al", "F", "F", "F", "F", "F", "F", "F", "F", "F", "F", "F", "F", "Al", "Al", "Al", "Al", "F", "F", "F", "F", "F", "F", "F", "F", "F", "F", "F", "F", "Al", "Al", "Al", "Al", "F", "F", "F", "F", "F", "F", "Pt", "Pt", "Pt", "Pt", "Pt", "Pt", "Pt", "Pt", "Pt", "Pt", "Pt", "Pt", "Pt", "Pt", "Pt", "Pt", "Pt", "Pt", "Pt", "Pt", "Pt", "Pt", "Pt", "Pt", "Pt", "Pt", "Pt", "Pt", "Pt", "Pt", "Pt", "Pt", "Pt", "Pt", "Pt", "Pt", "Pt", "Pt", "Pt", "Pt"], "positions_angstrom": [[-3.936, 0.872, 5.5], [-10.87, 0.872, 5.5], [-6.182, 4.122, 5.5], [-13.116, 4.122, 5.5], [-1.734, 0.0, 6.392], [-8.668, 0.0, 6.392], [-13.571, 4.937, 6.85], [-6.637, 4.937, 6.85], [-3.481, 0.057, 6.85], [-10.415, 0.057, 6.85], [-4.917, 4.994, 7.476], [-11.851, 4.994, 7.476], [-0.208, 1.531, 7.646], [-7.142, 1.531, 7.646], [-2.976, 3.464, 7.646], [-9.909, 3.464, 7.646], [-0.15, 3.963, 8.249], [-7.084, 3.963, 8.249], [-3.035, 1.031, 8.248], [-9.968, 1.031, 8.248], [-5.059, 2.497, 8.707], [-11.992, 2.497, 8.707], [-3.332, 2.525, 9.167], [-10.266, 2.525, 9.167], [-13.719, 2.47, 9.167], [-6.786, 2.47, 9.167], [-1.592, 2.497, 9.636], [-8.526, 2.497, 9.636], [-6.526, 0.996, 10.129], [-13.46, 0.996, 10.129], [-3.591, 3.998, 10.129], [-10.524, 3.998, 10.129], [-3.715, 1.538, 10.658], [-10.65, 1.539, 10.658], [-6.403, 3.456, 10.658], [-13.336, 3.455, 10.658], [-1.447, 4.995, 11.122], [-8.38, 5.0, 11.121], [-13.573, 4.964, 11.562], [-6.64, 4.965, 11.563], [-3.472, 0.03, 11.563], [-10.406, 0.031, 11.561], [-5.198, -0.002, 12.048], [-12.131, -0.002, 12.048], [-0.29, 1.459, 12.514], [-7.221, 1.46, 12.518], [-2.883, 3.534, 12.515], [-9.812, 3.533, 12.508], [-0.066, 4.039, 13.127], [-7.005, 4.038, 13.126], [-3.11, 0.959, 13.122], [-10.041, 0.957, 13.122], [-5.052, 2.503, 13.32], [-11.985, 2.495, 13.296], [-3.322, 2.549, 13.896], [-10.26, 2.55, 13.887], [-13.708, 2.448, 13.888], [-6.783, 2.45, 13.895], [-1.581, 2.487, 14.393], [-8.526, 2.493, 14.396], [-3.755, 3.362, 15.285], [-10.715, 3.377, 15.262], [-6.335, 1.667, 15.296], [-13.246, 1.663, 15.285], [-9.984, 7.553, 18.042], [-8.743, 5.057, 18.042], [-12.763, 7.573, 18.045], [-11.515, 5.068, 18.052], [-15.539, 7.558, 18.045], [-14.296, 5.063, 18.045], [-18.314, 7.546, 18.047], [-17.061, 5.064, 18.045], [-21.081, 7.558, 18.043], [-19.841, 5.05, 18.051], [-10.123, 4.188, 20.284], [-8.596, 6.683, 20.276], [-12.896, 4.183, 20.277], [-11.366, 6.685, 20.282], [-15.666, 4.184, 20.282], [-14.14, 6.683, 20.282], [-18.442, 4.186, 20.282], [-16.913, 6.678, 20.282], [-21.217, 4.182, 20.28], [-19.684, 6.684, 20.284], [-9.987, 5.822, 22.472], [-8.742, 3.325, 22.472], [-12.76, 5.822, 22.472], [-11.516, 3.325, 22.472], [-15.534, 5.822, 22.472], [-14.289, 3.325, 22.472], [-18.308, 5.822, 22.472], [-17.063, 3.325, 22.472], [-21.081, 5.822, 22.472], [-19.836, 3.325, 22.472], [-9.892, 7.487, 24.738], [-8.648, 4.99, 24.738], [-12.666, 7.487, 24.738], [-11.421, 4.99, 24.738], [-15.439, 7.487, 24.738], [-14.194, 4.99, 24.738], [-18.213, 7.487, 24.738], [-16.968, 4.99, 24.738], [-20.986, 7.487, 24.738], [-19.742, 4.99, 24.738]]}, "structure_relaxed_by_DFT": {"cell_angstrom": [[0.284, 4.994, 0.0], [-13.867, 0.0, 0.0], [0.0, 0.0, 30.238]], "elements": ["F", "F", "F", "F", "F", "F", "Al", "Al", "Al", "Al", "F", "F", "F", "F", "F", "F", "F", "F", "F", "F", "F", "F", "Al", "Al", "Al", "Al", "F", "F", "F", "F", "F", "F", "F", "F", "F", "F", "F", "F", "Al", "Al", "Al", "Al", "F", "F", "F", "F", "F", "F", "F", "F", "F", "F", "F", "F", "Al", "Al", "Al", "Al", "F", "F", "F", "F", "F", "F", "Pt", "Pt", "Pt", "Pt", "Pt", "Pt", "Pt", "Pt", "Pt", "Pt", "Pt", "Pt", "Pt", "Pt", "Pt", "Pt", "Pt", "Pt", "Pt", "Pt", "Pt", "Pt", "Pt", "Pt", "Pt", "Pt", "Pt", "Pt", "Pt", "Pt", "Pt", "Pt", "Pt", "Pt", "Pt", "Pt", "Pt", "Pt", "Pt", "Pt"], "positions_angstrom": [[-3.936, 0.872, 5.5], [-10.87, 0.872, 5.5], [-6.182, 4.122, 5.5], [-13.116, 4.122, 5.5], [-1.734, 0.0, 6.392], [-8.668, 0.0, 6.392], [-13.571, 4.937, 6.85], [-6.637, 4.937, 6.85], [-3.481, 0.057, 6.85], [-10.415, 0.057, 6.85], [-4.917, 4.994, 7.476], [-11.851, 4.994, 7.476], [-0.208, 1.531, 7.646], [-7.142, 1.531, 7.646], [-2.976, 3.464, 7.646], [-9.909, 3.464, 7.646], [-0.15, 3.963, 8.249], [-7.084, 3.963, 8.249], [-3.035, 1.031, 8.248], [-9.968, 1.031, 8.248], [-5.059, 2.497, 8.707], [-11.992, 2.497, 8.707], [-3.332, 2.525, 9.167], [-10.266, 2.525, 9.167], [-13.719, 2.47, 9.167], [-6.786, 2.47, 9.167], [-1.592, 2.497, 9.636], [-8.526, 2.497, 9.636], [-6.526, 0.996, 10.129], [-13.46, 0.996, 10.129], [-3.591, 3.998, 10.129], [-10.524, 3.998, 10.129], [-3.709, 1.526, 10.637], [-10.643, 1.526, 10.638], [-6.407, 3.468, 10.637], [-13.342, 3.469, 10.638], [-1.449, 4.996, 11.112], [-8.384, 4.992, 11.109], [-13.58, 4.964, 11.582], [-6.646, 4.962, 11.581], [-3.472, 0.031, 11.582], [-10.404, 0.03, 11.582], [-5.201, -0.0, 12.032], [-12.134, -0.0, 12.032], [-0.293, 1.465, 12.505], [-7.233, 1.465, 12.496], [-2.886, 3.529, 12.5], [-9.822, 3.529, 12.502], [-0.067, 4.028, 13.109], [-7.001, 4.024, 13.106], [-3.116, 0.968, 13.108], [-10.05, 0.967, 13.108], [-5.059, 2.496, 13.272], [-11.991, 2.497, 13.285], [-3.338, 2.558, 13.899], [-10.266, 2.555, 13.902], [-13.717, 2.441, 13.904], [-6.78, 2.432, 13.897], [-1.595, 2.498, 14.379], [-8.522, 2.494, 14.378], [-3.815, 3.448, 15.206], [-10.731, 3.438, 15.218], [-6.308, 1.531, 15.196], [-13.246, 1.573, 15.226], [-9.999, 7.565, 18.017], [-8.754, 5.076, 18.006], [-12.774, 7.583, 18.02], [-11.53, 5.08, 18.025], [-15.547, 7.572, 18.015], [-14.31, 5.067, 18.011], [-18.322, 7.566, 18.024], [-17.073, 5.086, 18.014], [-21.099, 7.575, 18.013], [-19.856, 5.061, 18.017], [-10.126, 4.187, 20.228], [-8.6, 6.682, 20.227], [-12.904, 4.189, 20.228], [-11.372, 6.688, 20.232], [-15.676, 4.184, 20.228], [-14.147, 6.681, 20.229], [-18.448, 4.19, 20.228], [-16.919, 6.684, 20.23], [-21.224, 4.185, 20.227], [-19.694, 6.683, 20.228], [-9.981, 5.81, 22.398], [-8.736, 3.312, 22.398], [-12.754, 5.81, 22.398], [-11.51, 3.312, 22.398], [-15.528, 5.81, 22.398], [-14.283, 3.312, 22.398], [-18.301, 5.81, 22.398], [-17.056, 3.312, 22.398], [-21.075, 5.81, 22.398], [-19.83, 3.312, 22.398], [-9.886, 7.474, 24.665], [-8.641, 4.977, 24.665], [-12.66, 7.474, 24.665], [-11.415, 4.977, 24.665], [-15.433, 7.474, 24.665], [-14.188, 4.977, 24.665], [-18.207, 7.474, 24.665], [-16.962, 4.977, 24.665], [-20.98, 7.474, 24.665], [-19.735, 4.977, 24.665]]}, "run_times": ["search of a film's placings with PET-MAD (104 atoms): 58 s on 16 vCPUs (AMD EPYC).", "r²SCAN+rVV10 relaxation of a slab, 5 runs (40 to 104 atoms): 42 to 280 s each on 16 vCPUs (AMD EPYC, Intel Xeon).", "r²SCAN+rVV10 levels of a slab (104 atoms): 56 s on 16 vCPUs (AMD EPYC)."]}